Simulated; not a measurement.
{"formula": "BaMg(SeO4)2", "space_group": "R-3", "property": "Seebeck coefficient against doping and temperature", "of": {"carriers": "electrons"}, "method": {"name": "Boltzmann equation at a constant relaxation time, on HSE06's bands with spin–orbit coupling, as our own script fitted them to its levels and r²SCAN's", "program": "The DFT code and BoltzTraP2 26.3.1", "known_error": "In our only tests with gaps over 1 eV in r²SCAN, on three oxides and TiCoSb, whose gaps reach 2.2 eV, it fell short of all 14 measured coefficients, typically by a third."}, "notes": ["BoltzTraP2 interpolated the bands from 95 k-points that symmetry leaves distinct, and misses further points near the edges by about 1 meV.", "Each mass is that of one parabolic band with as many electrons and the same conductivity or Seebeck coefficient.", "The values without an axis are for grains of all orientations side by side.", "While one sign of carrier conducts, the coefficient depends on how the relaxation time changes with energy, and not on its length. The second set of values has scattering in proportion to the density of states, which in doped crystals missed measurements by more, nearly always falling short, and sometimes had the wrong sign.", "The highest power factor is sought among the dopings of 10¹⁷ to 10²¹ per cm³ that give the coefficient the carriers' own sign, and leave the Fermi level within 0.5 eV of the gap.", "Doping only moves the Fermi level in the static crystal's bands, which is crude at 10²¹ per cm³. Phonon drag and polarons are left out, and whether the crystal can be so doped or so heated isn't calculated.", "The remaining notes are on the crystal's structure and ground state.", "The gap in r²SCAN is typically 20 to 30% too narrow, by our tests."], "caution": "Some of these results are doubtful; see the notes after them.", "structure": {"cell": {"a": 5.044, "c": 22.519}, "sites": [["Ba", "3a", 0, 0, 0], ["Mg", "3b", 0, 0, 0.5], ["Se", "6c", 0, 0, 0.2417], ["O", "6c", 0, 0, 0.3151], ["O", "18f", 0.0129, 0.3612, 0.8882]], "relaxed_in": "r²SCAN", "starting_structure": "a calculated one from the Alexandria database"}, "values": {"net_doping_per_cm3": [1e+18, 1e+19, 1e+20, 1e+21], "seebeck_coefficient_microvolt_per_K": {"300 K": [-409, -218, -71, null], "600 K": [-500, -304, -129, null], "900 K": [-554, -357, -172, null]}, "seebeck_coefficient_with_scattering_by_density_of_states_microvolt_per_K": {"300 K": [-358, -173, -45, null], "600 K": [-448, -254, -88, null], "900 K": [-500, -304, -124, null]}, "seebeck_coefficient_by_axis_microvolt_per_K": {"a": {"300 K": [-409, -218, -72, null], "600 K": [-500, -304, -129, null], "900 K": [-554, -357, -173, null]}, "c": {"300 K": [-408, -217, -71, null], "600 K": [-499, -303, -128, null], "900 K": [-553, -356, -171, null]}}, "conductivity_over_relaxation_time_1e18_per_ohm_m_s": {"300 K": [0.053, 0.53, 5.0, null], "600 K": [0.051, 0.51, 4.8, null], "900 K": [0.049, 0.48, 4.7, null]}, "conductivity_over_relaxation_time_by_axis_1e18_per_ohm_m_s": {"a": {"300 K": [0.056, 0.56, 5.3, null], "600 K": [0.054, 0.54, 5.1, null], "900 K": [0.052, 0.52, 5.0, null]}, "c": {"300 K": [0.047, 0.47, 4.4, null], "600 K": [0.045, 0.45, 4.2, null], "900 K": [0.043, 0.42, 4.1, null]}}, "fermi_level_above_the_conduction_band_bottom_eV": {"300 K": [-0.06, 0.01, 0.14, null], "600 K": [-0.17, -0.05, 0.13, null], "900 K": [-0.31, -0.12, 0.1, null]}, "conductivity_mass_in_electron_masses": {"300 K": [0.53, 0.53, 0.56, null], "600 K": [0.55, 0.56, 0.58, null], "900 K": [0.58, 0.58, 0.6, null]}, "seebeck_mass_in_electron_masses": {"300 K": [0.52, 0.52, 0.53, null], "600 K": [0.52, 0.53, 0.53, null], "900 K": [0.53, 0.53, 0.54, null]}, "highest_power_factor_over_relaxation_time_1e10_W_per_m_K2_s": {"300 K": 3.0, "600 K": 8.1, "900 K": 14}, "doping_at_that_power_factor_per_cm3": {"300 K": 3e+19, "600 K": 9e+19, "900 K": 2e+20}, "seebeck_coefficient_at_that_power_factor_microvolt_per_K": {"300 K": -129, "600 K": -136, "900 K": -140}, "gap_of_these_bands_eV": 5.91}, "ground_state": {"method": "r²SCAN", "program": "dft", "energy_above_hull_meV_per_atom": 18, "magnetic_order": "none"}, "notes_on_the_results": {"notes": ["The bands are r²SCAN's, corrected by a fit to HSE06's own levels at 39 k-points. Near the edges the fit misses a point that is left out of it by about 2 meV, on average.", "The bands have a gap of 5.91 eV, against a gap of 4.62 eV in r²SCAN with spin–orbit coupling.", "Within 0.3 eV of their bottom, the conduction bands have minima at Γ (one valley).", "A null Seebeck coefficient at one doping is where the Fermi level would lie over 0.5 eV beyond the gap, which wasn't calculated."]}, "run_times": {"this_property": ["r²SCAN+SOC single point with band energies, 4 runs (12 atoms, 64 k-points): from 7 s (bands at 5 k-points) to 15 s (bands at 58 k-points) on 16 vCPUs (Intel Xeon), summing to 43 s.", "Gaussian-process model of a hybrid's correction to the bands, 3 runs: 1 to 2 s each on 4 vCPUs (Intel Xeon), summing to 4 s.", "HSE06+SOC single point with band energies, 2 runs (12 atoms, 25 k-points, light settings): 97 s (bands at 19 k-points) and 2.6 min (bands at 15 k-points) on 16 vCPUs (Intel Xeon).", "BoltzTraP2, band interpolation and Boltzmann transport (12 atoms, 11 bands, 95 irreducible k-points): 7 s on 4 vCPUs (Intel Xeon).", "BoltzTraP2, band interpolation and search for valleys (12 atoms, 11 bands, 95 irreducible k-points): 3 s on 4 vCPUs (Intel Xeon).", "Together these used 81 vCPU-minutes."]}}